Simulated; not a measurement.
{"formula": "GdRu2SiP", "space_group": "I4mm", "property": "plasma frequency and Fermi velocity", "method": {"name": "r²SCAN", "program": "The DFT code and BoltzTraP2 26.3.1", "known_error": "In our tests on 28 metals, its plasma frequencies missed the measured ones by 13% in the median and were mostly too high, most of all in the magnets Fe and FeSn, at 1.7 and 2.6 times the measured."}, "notes": ["BoltzTraP2 interpolated the bands from 2664 irreducible k-points. The sums over the Fermi surface are at 300 K, without spin–orbit coupling. The plasma frequency is Drude's, unscreened. All electrons are taken to have one mean free path λ, which isn't calculated. Correlations that make electrons heavier are left out.", "These are the figures of the magnetic order that is given, and can change much with that order.", "The remaining notes are on the crystal's structure and ground state.", "r²SCAN can choose the wrong magnetic order in a metal."], "values": {"plasma_frequency_eV": 4.22, "rms_fermi_velocity_1e5_m_per_s": 5.86, "resistivity_times_mean_free_path_1e-16_ohm_m2": 16.9, "lowest_plasma_frequency_eV": 3.62, "highest_plasma_frequency_eV": 5.22, "resistivity_times_mean_free_path_along_best_axis_1e-16_ohm_m2": 11.3, "resistivity_times_mean_free_path_along_worst_axis_1e-16_ohm_m2": 22.4}, "structure": {"cell": {"a": 4.104, "c": 9.613}, "sites": [["Gd", "2a", 0, 0, 0], ["Ru", "4b", 0, 0.5, 0.2457], ["Si", "2a", 0, 0, 0.3695], ["P", "2a", 0, 0, 0.6296]], "relaxed_in": "r²SCAN", "starting_structure": "a calculated one from the Open Quantum Materials Database"}, "ground_state": {"method": "r²SCAN", "program": "dft", "energy_above_hull_meV_per_atom": 0, "magnetic_order": "antiferromagnetic"}, "notes_on_the_results": {"notes": ["The plasma frequency is 3.62 eV in the ab plane and 5.22 along c, with a root mean square of 4.22. On their own k-mesh, these sums have 0.32 states per eV and atom at the Fermi level.", "The resistivity times λ is 22.4 × 10⁻¹⁶ Ω m² in the ab plane and 11.3 along c, with a harmonic mean of 16.9."]}, "run_times": {"this_property": ["r²SCAN single point with band energies, 12 runs (10 atoms, 576 k-points, spin-polarised): from 18 s (bands at 134 k-points) to 37 s (bands at 320 k-points) on 16 vCPUs (AMD EPYC), summing to 5.8 min.", "BoltzTraP2, band interpolation and Boltzmann transport, 4 runs (10 atoms, 14 bands): from 7 s (134 irreducible k-points) to 37 s (2,664 irreducible k-points) on 4 vCPUs (Intel Xeon), summing to 62 s.", "Together these used 97 vCPU-minutes."]}}